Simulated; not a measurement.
{"formula": "AgIn3P2Se2", "space_group": "P-4m2", "property": "second-order optical susceptibility", "method": {"name": "r²SCAN perturbation theory to third order, for the electrons at low frequency with the ions held, on the structure from r²SCAN+rVV10", "program": "The DFT code, with our own scripts for the figures over directions", "known_error": "The error of these figures isn't known, since our tests against measurement counted no such run."}, "notes": ["The response has local fields but no excitons, and keeps r²SCAN's own gap, which is about 0.5 eV on its k-mesh, though a mesh can miss the band edges.", "The remaining notes are on the crystal's structure and ground state.", "r²SCAN+rVV10 puts Cu's and Ag's filled d levels too high, so such a compound's gap is typically 0.6 to 1.1 eV too narrow, and can close."], "caution": "Some of these results are doubtful; see the notes after them.", "values": {"powder_d_pm_per_V": null, "largest_d_with_pump_and_harmonic_polarised_alike_pm_per_V": null}, "structure": {"cell": {"a": 4.175, "c": 12.172}, "sites": [["Ag", "1a", 0, 0, 0], ["In", "1d", 0, 0, 0.5], ["In", "2f", 0.5, 0.5, 0.2597], ["P", "2g", 0, 0.5, 0.3795], ["Se", "2g", 0, 0.5, 0.8686]], "relaxed_in": "r²SCAN+rVV10", "starting_structure": "a calculated one, made by putting other elements into a structure from the Materials Project or the Crystallography Open Database and relaxing it with the learned potential PET-OMat"}, "ground_state": {"method": "r²SCAN+rVV10", "program": "dft", "energy_above_hull_meV_per_atom": 12, "magnetic_order": "none"}, "notes_on_the_results": {"notes": ["This run failed a check, so its figures are only in these notes, as calculated, and aren't given as values. In r²SCAN+rVV10 the least direct gap is only 0.44 eV, which is too small for us to rely on a response of third order.", "d = χ⁽²⁾/2 in pm/V, with x, y and z along a, b and c: d₃₁ = +47.3, and symmetry gives the rest.", "Kurtz and Perry's root mean square over orientations, as for a powder, is 40.0 pm/V. With the pump and its harmonic polarised alike, d reaches 54.6 pm/V, at θ = 55° from z and φ = 0° from x.", "The electrons' refractive index at low frequency is 3.027 for light polarised across c and 2.987 along it. Miller's ratio, the powder's d over the cube of the mean susceptibility of 8.08, is 0.076 pm/V. The run bounds its own numerical error at 0.07 pm/V in an entry of d."]}, "run_times": {"this_property": ["r²SCAN DFPT Raman tensors and χ⁽²⁾ with their ground state (8 atoms, 72 k-points, 845-point k-mesh for the density and further k-points of its own for the field's response): 7.5 min on 16 vCPUs (AMD EPYC)."]}}